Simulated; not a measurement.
{"formula": "BSb", "space_group": "F-43m", "property": "relaxed structure and ground state", "method": {"name": "PBE", "program": "dft", "in_general": "The crystal is relaxed with density functional theory in a plane-wave PAW code, using PBE, a GGA functional, with spin. DFT starts from a learned potential's guess (PET-MAD or PET-OMat) where that lies near the starting structure, and from the starting structure too where the guess goes far. A few collinear magnetic orders are tried wherever a moment survives, and the relaxation keeps the starting symmetry unless such an order lowers it. All this is at 0 K, for perfectly ordered crystals, without zero-point energy, spin–orbit coupling, a Hubbard U or long-range dispersion forces."}, "structure": {"cell": {"a": 5.272}, "sites": [["B", "4a", 0, 0, 0], ["Sb", "4c", 0.25, 0.25, 0.25]], "relaxed_in": "PBE", "starting_structure": "a calculated one from the Materials Project", "before_relaxation": {"space_group": "F-43m", "cell": {"a": 5.282}, "sites": [["B", "4a", 0, 0, 0], ["Sb", "4c", 0.25, 0.25, 0.25]]}}, "values": {"volume_Å3_per_atom": 18.31, "density_g_per_cm3": 6.01, "formation_energy_eV_per_atom": 0.364, "band_gap_eV": 0.76, "least_direct_gap_eV": 2.47, "magnetic_order": "none"}, "notes_on_the_results": {"notes": ["Relaxed BSb: space group F-43m, 2 atoms in the primitive cell, 18.31 Å³ per atom, 6.01 g/cm³", "Neighbours: B has 4 Sb at 2.28 Å. Sb has 4 B at 2.28 Å [SbB₄ tetrahedron]. The shortest Sb–Sb distance is 3.73 Å.", "Formation energy: 0.364 eV per atom, from α-rhombohedral B (space group R-3m) and rhombohedral Sb (space group R-3m).", "Magnetism: no moments survive from a start with parallel spins.", "Band gap (PBE): 0.76 eV, indirect, from Γ to a point near k = (0.9, 0, 0). The least direct gap is 2.47 eV, at Γ. Here k is in the reciprocal axes of the conventional cell."]}, "run_times": {"this_calculation": ["The learned potential PET-MAD, first guess at the structure, which DFT may not use (2 atoms): 13 s on 4 vCPUs (AMD EPYC).", "PBE single point, 2 runs (2 atoms): 4 s (1,024 k-points) and 5 s (6×6×6 k-mesh, spin-polarised) on 4 vCPUs (AMD EPYC).", "PBE relaxation (2 atoms, 8×8×8 k-mesh, 4 steps): 5 s on 4 vCPUs (AMD EPYC).", "PBE single point with band energies, 2 runs (2 atoms, 9×9×9 k-mesh): 3 s (bands at 108 k-points) and 3 s (bands at 8 k-points) on 4 vCPUs (AMD EPYC).", "Together these used 2.2 vCPU-minutes."]}}